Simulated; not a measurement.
{"formula": "KTiBr3", "space_group": "P1", "property": "magnetic ordering temperature, exchange couplings and magnons", "method": {"name": "r²SCAN+U+rVV10 (U = 1.4 eV on Ti) fit to collinear orders' energies, with a classical Monte Carlo", "program": "The DFT code and UppASD 6.0.2", "known_error": "On oxides and fluorides with a U it was mostly too low, and came within a quarter of the measured ordering temperature for 7 of 9 in our first test but only 1 of 11 in a second, where it gave 0.1 to 2 times the measured one, and it was far too high for a ferromagnetic iodide."}, "notes": ["The couplings are from the energies of collinear orders, with the relaxed crystal held. 16 runs were made, in cells of up to 60 atoms. The k-meshes have 8 to 12 points.", "The Curie–Weiss temperature is much rougher than an ordering temperature, and can have the wrong sign where couplings compete.", "A coupling's neighbours are the number of such pairs that an atom of its first site has, on average.", "With the same couplings, quantum spins S would have mean-field and Curie–Weiss temperatures (S + 1)/S times as large as these classical ones.", "With a U the couplings and magnons may still be too strong. Classical spins order too low, which can hide that in the temperature.", "An element's sites are numbered as they come in the structure.", "The remaining notes are on the crystal's structure and ground state.", "In our tests on five chlorides and bromides, the gap in r²SCAN with a U was up to 1.5 eV too narrow.", "r²SCAN+U+rVV10 can choose the wrong magnetic order, or give one to a crystal that really has none.", "With a U, an order of the d orbitals can distort a crystal far more than it really does."], "caution": "Some of these results are doubtful; see the notes after them.", "structure": {"cell": {"a": 6.526, "b": 12.652, "c": 12.676, "alpha": 60.14, "beta": 89.93, "gamma": 89.94}, "sites": [["K", "1a", 0, 0, 0], ["K", "1a", 0.0006, 0.3114, 0.3479], ["K", "1a", 0.0021, 0.6487, 0.663], ["K", "1a", 0.4991, 0.6407, 0.34], ["K", "1a", 0.5006, 0.3283, 0.9923], ["K", "1a", 0.5034, 0.9918, 0.677], ["Ti", "1a", 0.138, 0.9854, 0.3363], ["Ti", "1a", 0.1387, 0.6534, 0.0031], ["Ti", "1a", 0.336, 0.3197, 0.6704], ["Ti", "1a", 0.6371, 0.653, 0.0041], ["Ti", "1a", 0.6396, 0.9861, 0.3361], ["Ti", "1a", 0.836, 0.3201, 0.6704], ["Br", "1a", 0.0844, 0.4969, 0.5077], ["Br", "1a", 0.0869, 0.1573, 0.6555], ["Br", "1a", 0.0895, 0.3073, 0.8466], ["Br", "1a", 0.3843, 0.4659, 0.1516], ["Br", "1a", 0.3859, 0.7982, 0.4775], ["Br", "1a", 0.3881, 0.6934, 0.8162], ["Br", "1a", 0.389, 0.0338, 0.1484], ["Br", "1a", 0.3889, 0.8008, 0.0442], ["Br", "1a", 0.3897, 0.1266, 0.384], ["Br", "1a", 0.585, 0.333, 0.4938], ["Br", "1a", 0.5862, 0.4831, 0.6842], ["Br", "1a", 0.5895, 0.1427, 0.8325], ["Br", "1a", 0.885, 0.5131, 0.9551], ["Br", "1a", 0.8852, 0.8386, 0.2952], ["Br", "1a", 0.8872, 0.6056, 0.1913], ["Br", "1a", 0.8881, 0.947, 0.5232], ["Br", "1a", 0.8897, 0.8411, 0.8627], ["Br", "1a", 0.8907, 0.1732, 0.188]], "relaxed_in": "r²SCAN+U+rVV10 (U = 1.4 eV on Ti)", "starting_structure": "a calculated one from the Materials Project"}, "values": {"curie_temperature_K": null, "mean_field_temperature_K": 446, "curie_weiss_temperature_K": -390, "model_keeps_the_order": true, "magnon_bandwidth_meV": 147, "mean_spins_with_what_they_induce_μB": {"Ti5": 2.0, "Ti1": 2.0, "Ti2": 2.0, "Ti6": 2.0, "Ti4": 2.0, "Ti3": 2.0}, "chief_couplings": [{"pair": "Ti5–Ti1", "distance_Å": 3.25, "neighbours": 1, "spins": "opposed", "J_meV": -54.0}, {"pair": "Ti5–Ti1", "distance_Å": 3.27, "neighbours": 1, "spins": "opposed", "J_meV": -50.2}, {"pair": "Ti2–Ti4", "distance_Å": 3.25, "neighbours": 1, "spins": "opposed", "J_meV": -54.0}, {"pair": "Ti2–Ti4", "distance_Å": 3.27, "neighbours": 1, "spins": "opposed", "J_meV": -50.4}, {"pair": "Ti6–Ti3", "distance_Å": 3.26, "neighbours": 1, "spins": "opposed", "J_meV": -52.5}, {"pair": "Ti6–Ti3", "distance_Å": 3.26, "neighbours": 1, "spins": "opposed", "J_meV": -52.3}, {"pair": "Ti5–Ti5", "distance_Å": 6.53, "neighbours": 2, "spins": "parallel", "J_meV": 10.6}, {"pair": "Ti1–Ti2", "distance_Å": 7.33, "neighbours": 1, "spins": "opposed", "J_meV": 0.14}, {"pair": "Ti2–Ti3", "distance_Å": 7.41, "neighbours": 1, "spins": "parallel", "J_meV": 0.28}]}, "ground_state": {"method": "r²SCAN+U+rVV10", "program": "dft", "energy_above_hull_meV_per_atom": 0, "magnetic_order": "ferrimagnetic"}, "notes_on_the_results": {"notes": ["They are fitted to E = −Σ J e·e over pairs of unit vectors, so a positive J favours parallel spins. There are 11 couplings, out to 7.4 Å, which take in those of longer bonds. Of the couplings, 2 are too small to tell from none, and taken as none. The fit has no separate term for 13 bonds within that reach, the shortest at 6.53 Å, so their couplings are either missing or taken in by others. The fit misses the energies by 0.02 meV per spin, where those energies span 100 meV per spin.", "All of one atom's couplings add up to: Ti5 +126, Ti1 +104, Ti2 +105, Ti6 +105, Ti4 +104, Ti3 +105 meV. In such a sum each counts as positive where it favours this order. In the model, parallel spins lie 104 meV per spin above this order, with the structure held.", "This order isn't quite stable in the model, but cooling it in UppASD finds nothing that is lower by a thousandth of its energy.", "In a classical Monte Carlo (UppASD) it orders at 8.1 K, against 446 K in mean field. Its couplings of over a twentieth of the strongest join the spins only into chains. The Monte Carlo's figure then rests on what little holds the order together, and on the shape of the sample that was simulated, so it isn't given as a value. Whether and where the real crystal orders would also depend on quantum fluctuations and on the anisotropy, which is left out.", "The magnons are from linear spin-wave theory without anisotropy, and a softer mode lies below the long waves, so no speed is given for them.", "The remaining notes are on the crystal's structure and ground state.", "The crystal's relaxation moved far from the starting structure.", "The crystal's structure is within 0.1 Å of space group P6_3.", "The crystal's relaxation began in space group P6_3 with 30 atoms in the primitive cell, and didn't keep that symmetry.", "Its opposed Ti moments are equal, as in an antiferromagnet, and it counts as ferrimagnetic only because no symmetry relates their sites."]}, "run_times": {"this_property": ["r²SCAN+U+rVV10 single point, 16 runs (spin-polarised): from 33 s (30 atoms, 12 k-points) to 3.9 min (60 atoms, 8 k-points) on 16 vCPUs (AMD EPYC), summing to 21 min.", "UppASD, classical Heisenberg Monte Carlo temperature scan with the model's ground state and spin waves (6 spins and 9 couplings per cell, supercells of some thousands of spins): 42 s on 16 vCPUs (AMD EPYC).", "Together these used 5.8 vCPU-hours."]}}